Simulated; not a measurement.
{"formula": "LiBaNpTe3", "space_group": "Cmcm", "property": "electric field gradients and quadrupole couplings", "method": {"name": "r²SCAN+rVV10", "program": "dft", "known_error": "In our tests on 74 crystals, none a known magnet or with a U, 83 quadrupole couplings lay typically 10% from the measured ones, but small ones can be far off, and in four salts with nearly degenerate d orbitals Fe's Mössbauer splittings were mostly 1.6 to 3 times too large."}, "notes": ["The gradients are for atoms at rest. Vzz is the tensor's principal value of largest size. A coupling is the size of eQVzz/h, for the isotope's tabulated quadrupole moment Q (Stone, IAEA, INDC(NDS)-0833, 2021). A site's number counts its element's sites in the structure's order.", "Spin–orbit coupling is left out, which can move the gradients at and beside Np and Te. In our tests it moved some heavy elements' by next to nothing, and Bi's in Bi₂Se₃ by over half.", "The gradients are those of the magnetic state, whose order, uneven filling of the orbitals or slight distortion can give a site a gradient or an asymmetry that the structure's symmetry forbids. Where it makes a site's atoms differ, the largest is given. An NQR line leaves out the hyperfine field of that order, which would split it.", "The remaining notes are on the crystal's structure and ground state.", "A partly filled 5f shell has several states in r²SCAN, and a calculation can end in one that is up to 0.1 eV per atom above the lowest, with another gap and another ranking of the magnetic orders.", "The ground state's moments on neptunium are the spins alone, without the orbital moments that spin–orbit coupling brings. The real moments on neptunium, and their order, may be quite different, or they may vanish.", "The ground state's band edges weren't searched for again with spin–orbit coupling, so its gap with that may be too wide. The ground state's two gaps alone don't show whether spin–orbit coupling has inverted the bands.", "With moments on an open 5f shell, the gap in r²SCAN+rVV10 was typically one to two thirds of HSE06's in our tests, both without spin–orbit coupling, which may narrow them.", "With spin–orbit coupling a gap in r²SCAN+rVV10 is usually too narrow, unless the bands are inverted, so it needn't be nearer the real one than the gap without.", "r²SCAN+rVV10 can choose the wrong magnetic order, or give one to a crystal that really has none."], "structure": {"cell": {"a": 4.589, "b": 14.887, "c": 11.702}, "sites": [["Li", "4c", 0, 0.4728, 0.25], ["Ba", "4c", 0, 0.7496, 0.25], ["Np", "4a", 0, 0, 0], ["Te", "4c", 0, 0.0748, 0.25], ["Te", "8f", 0, 0.3612, 0.0624]], "relaxed_in": "r²SCAN+rVV10", "starting_structure": "a calculated one from the Open Quantum Materials Database"}, "values": {"sites": {"Li": {"Vzz_1e21_V_per_m2": -0.03, "asymmetry": 0.09, "Vzz_axis": "along c", "isotope": "7Li", "quadrupole_coupling_size_MHz": 0.029, "highest_NQR_line_MHz": 0.015}, "Ba": {"Vzz_1e21_V_per_m2": -3.18, "asymmetry": 0.54, "isotope": "137Ba", "quadrupole_coupling_size_MHz": 18.1, "highest_NQR_line_MHz": 9.48}, "Np": {"Vzz_1e21_V_per_m2": null}, "Te1": {"Vzz_1e21_V_per_m2": -2.57, "asymmetry": 0.48}, "Te2": {"Vzz_1e21_V_per_m2": 3.29, "asymmetry": 0.64}}}, "ground_state": {"method": "r²SCAN+rVV10", "program": "dft", "energy_above_hull_meV_per_atom": 0, "magnetic_order": "antiferromagnetic"}, "notes_on_the_results": {"notes": ["In 10²¹ V/m², Vzz comes out as +3.78 (asymmetry 0.43) at Np. That isn't given as a value, since the f shell may be partly filled, and this calculation can't be relied on for which of its orbitals are filled."]}, "run_times": {"this_property": ["r²SCAN+rVV10 single point with electric field gradients (24 atoms, 48 k-points, spin-polarised): 3.0 min on 16 vCPUs (Intel Xeon)."]}}